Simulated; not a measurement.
{"property": "core-level binding energies and their shifts (XPS)", "surface": "bare NiAl(110)", "species": "thiophene (thiophene), adsorbed whole. Its S is bonded to 1 Ni of the surface; 2 of its C are each bonded to 1 Al of the surface; 2 of its C are each bonded to 1 Ni of the surface.", "structure_from": "r²SCAN+rVV10 in our DFT code relaxed it, after a search with a learned potential. It's the lowest structure found in which the adsorbate stays whole, and its reactions, which may lead lower, weren't searched for. In that functional it lies at -0.73 eV from the clean slab and the free adsorbate.", "series": ["Core levels after adsorption of aromatic rings on bare NiAl(110), changing the ring", "Core levels after adsorption of thiophene on bare silicides and aluminides, changing the compound"], "slab": "The slab was cut from the bulk crystal, with 4 atomic layers. The lowest 2 are held at the bulk's places. Here its cell has 32 Ni, 32 Al, 4 C, S and 4 H in all, on 0.92 nm², which makes 1.08 of the added species per nm².", "definition": "A binding energy is the energy that takes one electron out of that atom's core shell, with the other electrons relaxed and the nuclei held, as in the main line of an X-ray photoelectron spectrum (XPS). It counts from the Fermi level. For a shift from a gas, the clean face's work function is added. A shift is this line less the other, so that a positive one is a higher binding energy. Its initial-state part is the change in the depth of the shell's Kohn–Sham level without a hole, and its final-state part is the rest, which is negative where the hole is better screened. Satellites, multiplets and vibrations are left out.", "method": "Plane-wave PAW DFT in VASP 6.6.1, in r²SCAN, RPBE and PBEsol, all on that one structure, with a cutoff of 450 eV, real-space projectors, Gaussian smearing of 0.15 eV, a Γ-centred 3×3 mesh, and the Coulomb kernel cut off across the vacuum. The PAW files are Ni, Al_GW, C, S_GW and H. Each energy is the difference of two self-consistent total energies, with and without the hole (ΔSCF). The hole is spherical and has no spin, and the rest of the core is frozen. The runs have no spin. The electron goes to the Fermi level. Our own classical correction, for a charge and its mirror image with the calculated dipole, takes out the repulsion of the hole's periodic images. Charges are Bader's, from critic2, and count the hole's own. They're only a rough guide to a shift, since a hole makes its atom's basin swell, and the border between two atoms of one element moves easily. So a species' gain of Bader electrons overstates what the hole draws from the slab, most of all where its atom is bonded to the surface. A bond here is a distance within about 0.4 Å of the sum of two covalent radii.", "scale": "The calculation gives only differences, so each functional is made to match one measured line of each element, which no shift depends on: S 2p3/2 at 170.2 eV in H2S gas (as given by Jolly, 1980); C 1s at 290.84 eV in CH4 gas (as given by Wang and Chong, 2025); Ni 2p3/2 at 852.8 eV from the Fermi level in NiAl (as given by Hsu et al., 1988); Al 2p3/2 at 72.7 eV from the Fermi level in aluminium (as given by Preobrajenski et al., 2021).", "known_errors": "Our lab check was on faces of metals, clean and with atoms or small molecules. r²SCAN missed 19 measured shifts of the substrate's own top atoms by 0.07 eV on average, or 20% of their mean size (RPBE by 0.06 eV and PBEsol by 0.06 eV), and by 0.1 at most, and had the right sign in 15 of the 15 of 0.2 eV or more. It missed 34 binding energies by 0.20 eV on average, or 0.05% (RPBE by 0.26 eV and PBEsol by 0.27 eV), and by 0.7 at most. In a change of those from one species or surface to another it missed by 0.29 eV, or 23% of the changes' mean size. That met our own marks. It had no case like this one, with such a species on this sort of substrate, so these values' errors may be larger. The scale of Al is set in a metallic crystal, and carries over to other materials less well. On such scales r²SCAN's binding energies of gases were off from measurements by -0.1 to +0.1 eV for Sn, -1.2 to -0.3 eV for Ti, -1.1 to -0.3 eV for Cr, +0.3 to +0.4 eV for Fe and +0.2 to +0.9 eV for Co (at most 0.3%), and no other element was tested. A distance between such a line and another element's has that error too, and shifts between like compounds should be surer. On the molecules by which we chose the PAW files, r²SCAN's shifts differed on average from those of all-electron PySCF, whose whole core relaxes, by 0.29 eV for S (6%; 6 molecules; 0.05 eV in the final-state part alone), 0.05 eV for C (1%; 10 molecules; 0.03 eV in the final-state part alone), 0.08 eV for Ni (8%; 3 molecules; 0.23 eV in the final-state part alone) and 0.15 eV for Al (6%; 6 molecules; 0.09 eV in the final-state part alone). In tests on Al, Cu or Ru, a line moved by 0.02 eV on average and 0.07 at most with the holes twice as far apart, at the same coverage (6 holes, in PBEsol); by 0.01 eV on average and 0.02 at most with a finer k-mesh (6 holes, in PBEsol); by 0.04 eV on average and 0.14 at most with a cutoff of 600 eV and exact projectors (6 holes, in r²SCAN). At the top of a tall species the holes' distance moved one by 0.11 eV. No thicker slab of a metal was tested. No shift of a surface species from a free molecule was checked against measurements, and such a one also has the error of the face's vacuum level. The lines are for this coverage, and include the field of the species in the other cells. In three PBEsol tests outside metals, a quarter of the coverage moved a line by 0.14 to 0.37 eV, or 14 to 27% of the species' change to the vacuum level. A line also depends on its structure: bonds 0.02 Å shorter moved one molecule's Hf 4f by 0.22 eV.", "substrate": {"about": "Its own lines are of a hole in a supercell of 128 atoms of the bulk crystal, at the slab's calculated lattice. The scales' crystals have lattices of their own, so even a pure metal's line can differ a little from the one that sets its scale.", "binding_energy_eV": {"Ni 2p3/2": {"r²SCAN": 852.87, "RPBE": 852.87, "PBEsol": 852.87}, "Al 2p3/2": {"r²SCAN": 72.42, "RPBE": 72.48, "PBEsol": 72.46}}, "clean_face's_work_function_eV": {"r²SCAN": 4.83, "RPBE": 4.62, "PBEsol": 4.81}, "work_function_with_the_species_in_r²SCAN_eV": 4.05}, "lines": [{"line": "S 2p3/2", "atom": "S1", "which_is": "S in thiophene, bonded to 2 C, and to Ni of the surface", "atoms_like_it_with_itself": 1, "bond_lengths_ang": {"C": [1.83, 1.83], "surface Ni": [2.2]}, "height_over_the_clean_face's_outermost_heavy_atom_ang": 2.0, "binding_energy_eV": {"r²SCAN": 163.12, "RPBE": 163.19, "PBEsol": 163.24}, "shifts": [{"from": "free thiophene's S bonded to 2 C", "eV": {"r²SCAN": -1.9, "RPBE": -1.98, "PBEsol": -1.85}, "initial-state_part_in_r²SCAN_eV": 1.13, "final-state_part_in_r²SCAN_eV": -3.03}], "in_r²SCAN": {"bader_charge_without_and_with_the_hole_e": [0.0, -0.12], "species'_gain_of_bader_electrons_with_the_hole": 0.74, "correction_for_the_hole's_images_already_included_eV": -0.01}}, {"line": "C 1s", "atom": "C2", "which_is": "C in thiophene, bonded to H and 2 C, and to Ni of the surface", "atoms_like_it_with_itself": 2, "bond_lengths_ang": {"H": [1.09], "C": [1.41, 1.48], "surface Ni": [2.09]}, "height_over_the_clean_face's_outermost_heavy_atom_ang": 1.9, "binding_energy_eV": {"r²SCAN": 284.39, "RPBE": 284.41, "PBEsol": 284.53}, "shifts": [{"from": "free thiophene's C bonded to H and 2 C", "eV": {"r²SCAN": -1.23, "RPBE": -1.33, "PBEsol": -1.18}, "initial-state_part_in_r²SCAN_eV": 1.86, "final-state_part_in_r²SCAN_eV": -3.09}], "in_r²SCAN": {"bader_charge_without_and_with_the_hole_e": [-0.16, -1.23], "species'_gain_of_bader_electrons_with_the_hole": 0.84, "correction_for_the_hole's_images_already_included_eV": -0.01}}, {"line": "C 1s", "atom": "C3", "which_is": "C in thiophene, bonded to H, C and S, and to Al of the surface", "atoms_like_it_with_itself": 2, "bond_lengths_ang": {"H": [1.09], "C": [1.48], "S": [1.83], "surface Al": [2.05]}, "height_over_the_clean_face's_outermost_heavy_atom_ang": 2.0, "binding_energy_eV": {"r²SCAN": 283.86, "RPBE": 283.92, "PBEsol": 284.04}, "shifts": [{"from": "free thiophene's C bonded to H, C and S", "eV": {"r²SCAN": -2.04, "RPBE": -2.1, "PBEsol": -1.97}, "initial-state_part_in_r²SCAN_eV": 0.72, "final-state_part_in_r²SCAN_eV": -2.76}], "in_r²SCAN": {"bader_charge_without_and_with_the_hole_e": [-0.6, -1.26], "species'_gain_of_bader_electrons_with_the_hole": 0.71, "correction_for_the_hole's_images_already_included_eV": -0.01}}, {"line": "Ni 2p3/2", "atom": "Ni4", "which_is": "surface Ni bonded to 6 Al and 3 Ni, and to 2 C of the species", "atoms_like_it_with_itself": 1, "bond_lengths_ang": {"Al": [2.39, 2.41, 2.41, 2.55, 2.72, 2.72], "Ni": [2.71, 2.82, 2.82], "species C": [2.09, 2.09]}, "height_over_the_clean_face's_outermost_heavy_atom_ang": 0.0, "binding_energy_eV": {"r²SCAN": 853.05, "RPBE": 853.03, "PBEsol": 853.01}, "shifts": [{"from": "the substrate's own line", "eV": {"r²SCAN": 0.18, "RPBE": 0.15, "PBEsol": 0.14}, "initial-state_part_in_r²SCAN_eV": 0.12, "final-state_part_in_r²SCAN_eV": 0.06}], "in_r²SCAN": {"bader_charge_without_and_with_the_hole_e": [-1.19, -0.58], "correction_for_the_hole's_images_already_included_eV": 0.0}}, {"line": "Al 2p3/2", "atom": "Al5", "which_is": "surface Al bonded to 6 Ni and 4 Al, and to C of the species", "atoms_like_it_with_itself": 2, "bond_lengths_ang": {"Ni": [2.44, 2.47, 2.57, 2.58, 2.65, 2.72], "Al": [2.92, 2.94, 2.95, 2.96], "species C": [2.05]}, "height_over_the_clean_face's_outermost_heavy_atom_ang": 0.1, "binding_energy_eV": {"r²SCAN": 72.48, "RPBE": 72.53, "PBEsol": 72.52}, "shifts": [{"from": "the substrate's own line", "eV": {"r²SCAN": 0.06, "RPBE": 0.06, "PBEsol": 0.06}, "initial-state_part_in_r²SCAN_eV": 0.11, "final-state_part_in_r²SCAN_eV": -0.05}], "in_r²SCAN": {"bader_charge_without_and_with_the_hole_e": [1.83, 0.51], "correction_for_the_hole's_images_already_included_eV": 0.0}}, {"line": "Ni 2p3/2", "atom": "Ni6", "which_is": "surface Ni bonded to 6 Al and 3 Ni, and to S of the species", "atoms_like_it_with_itself": 1, "bond_lengths_ang": {"Al": [2.37, 2.43, 2.43, 2.46, 2.64, 2.65], "Ni": [2.75, 2.78, 2.78], "species S": [2.2]}, "height_over_the_clean_face's_outermost_heavy_atom_ang": -0.1, "binding_energy_eV": {"r²SCAN": 852.86, "RPBE": 852.85, "PBEsol": 852.85}, "shifts": [{"from": "the substrate's own line", "eV": {"r²SCAN": -0.01, "RPBE": -0.02, "PBEsol": -0.03}, "initial-state_part_in_r²SCAN_eV": 0.02, "final-state_part_in_r²SCAN_eV": -0.03}], "in_r²SCAN": {"bader_charge_without_and_with_the_hole_e": [-1.44, -0.7], "correction_for_the_hole's_images_already_included_eV": 0.0}}], "agreement_of_the_functionals": {"shifts_whose_sign_they_agree_on": 4, "shifts_whose_sign_they_disagree_on": 0, "other_shifts_within_0.1_eV_of_zero_in_one_or_more": 2, "their_mean_span": "0.08 eV, or 9% of the shifts' mean size"}, "clean_face's_top_atoms'_binding_energies_in_r²SCAN_eV": ["Al bonded to 6 Ni and 4 Al, 0.0 Å deep: 72.25", "Ni bonded to 6 Al and 4 Ni, 0.2 Å deep: 852.50", "Al bonded to 8 Ni and 6 Al, 2.1 Å deep: 72.27", "Ni bonded to 8 Al and 6 Ni, 2.1 Å deep: 852.83"], "structure": {"about": "In Å, with z along the outward normal. The atoms with lines are numbered, and the rest of the species and the slab's nearest atoms follow.", "cell_ang": [[11.43, 0.0, 0.0], [-5.715, 8.082, 0.0], [0.0, 0.0, 20.0]], "atoms": ["S1 0.00 0.00 0.00", "C2 -2.54 -0.70 -0.08", "C3 -1.21 1.37 0.01", "Ni4 -2.74 0.00 -2.04", "Al5 -1.02 2.10 -1.89", "Ni6 0.57 0.00 -2.12", "C -2.54 0.71 -0.08", "C -1.22 -1.37 0.01", "H -3.41 1.24 0.29", "H -3.41 -1.24 0.29", "H -1.09 -2.02 0.88", "H -1.09 2.02 0.88", "Al -1.02 -2.10 -1.88", "Al 1.84 0.00 -4.13", "Al -3.92 0.00 -4.12", "Al -3.99 -2.06 -2.08", "Al -3.98 2.06 -2.08", "Al 1.89 -2.05 -2.05", "Al 1.89 2.04 -2.05", "Ni 0.42 4.03 -2.23", "Al -1.06 0.00 -3.97", "Ni -2.51 4.04 -2.24", "Ni 0.37 1.99 -4.05", "Ni -2.46 1.99 -4.02", "Ni -5.44 0.00 -2.24", "Ni 3.32 0.00 -2.23", "Ni 0.37 -1.99 -4.04", "Ni -2.46 -1.99 -4.02", "Al -1.05 4.03 -4.11"]}, "run_times": ["the ground state of a slab in VASP, in PBEsol and then RPBE and then r²SCAN (73 atoms): 777 s on 16 vCPUs (Intel Xeon).", "a core hole of a slab in VASP, in PBEsol and then RPBE and then r²SCAN, 6 runs (73 atoms): 699 to 1,137 s each on 16 vCPUs (AMD EPYC, Intel Xeon)."]}